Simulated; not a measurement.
{"formula": "CrH2P3O10", "space_group": "P2_1/c", "property": "band gap", "method": {"name": "HSE06, without phonons or spin–orbit coupling", "program": "dft", "known_error": "In our tests on 44 magnetic insulators of 3d metals, HSE06 missed the measured gap, mostly an edge of absorption, by 0.7 eV on average, and was usually too wide."}, "notes": ["HSE06's band edges were sought on its k-mesh, at points where the ground state's bands lie at or near their edges, and where its own levels pointed to a narrower gap. So a place that symmetry doesn't fix is usually taken from those bands, and is only rough.", "Excitations within a partly filled d shell can absorb light far below this gap.", "Coordinates of k are in the reciprocal axes of the conventional cell.", "The remaining notes are on the crystal's structure and ground state.", "r²SCAN+U can choose the wrong magnetic order, or give one to a crystal that really has none."], "caution": "The crystal's structure or ground state is in some doubt; see the notes after the results.", "structure": {"cell": {"a": 7.367, "b": 8.723, "c": 12.39, "beta": 113}, "sites": [["Cr", "4e", 0.2452, 0.0682, 0.2063], ["H", "4e", 0.2237, 0.137, 0.4448], ["H", "4e", 0.25, 0.6822, 0.8873], ["P", "4e", 0.1423, 0.1127, 0.7935], ["P", "4e", 0.2081, 0.6179, 0.4781], ["P", "4e", 0.353, 0.1085, 0.6359], ["O", "4e", 0.0108, 0.1447, 0.0761], ["O", "4e", 0.0752, 0.5803, 0.7509], ["O", "4e", 0.1983, 0.2206, 0.3142], ["O", "4e", 0.2025, 0.0826, 0.5085], ["O", "4e", 0.228, 0.0396, 0.7071], ["O", "4e", 0.2564, 0.0286, 0.9135], ["O", "4e", 0.299, 0.5837, 0.6064], ["O", "4e", 0.3237, 0.7541, 0.4555], ["O", "4e", 0.3992, 0.2257, 0.1688], ["O", "4e", 0.4704, -0.0078, 0.3395]], "relaxed_in": "r²SCAN+U (U = 1 eV on Cr)", "starting_structure": "a calculated one from the Materials Project"}, "values": {"band_gap_eV": 5.24, "gap_type": "direct", "valence_top_at": "near k = (0.38, 0, −0.59)", "conduction_bottom_at": "near k = (0.38, 0, −0.59)", "least_direct_gap_eV": 5.24, "sizes_of_the_largest_moments_within_atomic_spheres_μB": {"Cr": 2.44}}, "ground_state": {"method": "r²SCAN+U", "program": "dft", "energy_above_hull_meV_per_atom": 0, "band_gap_eV": 3.65, "magnetic_order": "ferromagnetic", "kind_of_order_is_decided_in_this_method": false}, "notes_on_the_results": {"notes": ["Both edges belong to the majority spin.", "The valence bands are as high at the zone-boundary point k = (0.5, 0, 0), to within 0.01 eV.", "The remaining notes are on the crystal's structure and ground state.", "The magnetic order is undecided, since the lowest states are too close to rank with confidence."]}, "run_times": {"this_property": ["HSE06 single point with band energies (64 atoms, 12 k-points, bands at 9 k-points, spin-polarised): 92 s on 32 vCPUs (AMD EPYC)."]}}